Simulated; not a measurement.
{"formula": "SrZr(PO4)2", "space_group": "P-1", "property": "point defect", "of": {"defect": "F on O's site", "site": ["O", "2i", 0.3105, 0.8971, 0.5778]}, "method": {"name": "HSE06 supercell at one k-point, with the atoms held where r²SCAN left them after a search in PBEsol, and corrected for its size", "program": "VASP 6.6.1, with our DFT code for the band gap and the permittivities, and pydefect 0.10.1 for the correction"}, "notes": ["Only the nearest neighbours are listed, so longer bonds may be left out.", "The remaining notes are on the crystal's structure and ground state.", "The gap in r²SCAN is typically 20 to 30% too narrow, by our tests."], "caution": "Some of these results are doubtful; see the notes after them.", "structure": {"cell": {"a": 5.143, "b": 7.753, "c": 7.911, "alpha": 92.6, "beta": 95.97, "gamma": 90.35}, "sites": [["Sr", "2i", 0.1988, 0.0241, 0.2705], ["Zr", "2i", 0.1614, 0.5268, 0.2224], ["P", "2i", 0.2847, 0.2492, 0.872], ["P", "2i", 0.2995, 0.7098, 0.6251], ["O", "2i", 0.0617, 0.6858, 0.7281], ["O", "2i", 0.0878, 0.2574, 0.7091], ["O", "2i", 0.192, 0.4175, 0.9663], ["O", "2i", 0.2387, 0.0872, 0.961], ["O", "2i", 0.2697, 0.5803, 0.4732], ["O", "2i", 0.3105, 0.8971, 0.5778], ["O", "2i", 0.4301, 0.7266, 0.1679], ["O", "2i", 0.4518, 0.3335, 0.2594]], "relaxed_in": "r²SCAN", "starting_structure": "a calculated one from the Materials Project"}, "values": {"host_band_gap_eV": 6.1, "stable_charges": [1, -1], "transition_levels": [{"charges": "+1/-1", "above_valence_band_eV": 4.55, "below_conduction_band_eV": 1.54}]}, "ground_state": {"method": "r²SCAN", "program": "our DFT code", "energy_above_hull_meV_per_atom": 5, "magnetic_order": "none"}, "notes_on_the_results": {"notes": ["Charges from +1 to −1 were calculated, in a supercell of 96 atoms whose images lie 10.8 Å apart. There, at one mean-value k-point, away from Γ, VASP relaxed 13 defect structures with PBEsol, and then, with r²SCAN, the best at each charge that the defect held. A relaxation stops, often at its first step in the second functional, once it is predicted to gain under 4 meV more in the first or 8 meV in the second, and that gain is counted. One that runs out of steps may have up to 50 meV left. The size correction (after Kumagai and Oba) uses a static permittivity of 8.6 to 11.8 by axis. Of three sites it is on the one that is lowest at a charge of +1, by 0.51 and 0.69 eV in PBEsol. Its other charges were started only there, and on another site its levels may differ. Of the eight sites that O has, only three were calculated.", "VASP then ran HSE06 on four of the defect's structures and on the perfect cell, with the atoms held. Those are the states that were stable in r²SCAN or might become so, and the hybrid hasn't tested any other charge. The valence-band top is the perfect cell's highest level, moved by r²SCAN's step from its k-point to the true top, and the gap of 6.1 eV is HSE06's by our DFT code.", "As the Fermi level rises through the gap, the defect's charge goes from +1 to −1. (+1/−1) lies 4.55 eV above the valence-band top and 1.54 eV below the conduction-band bottom. It takes more than one electron at once (negative U), and there the charge 0 lies 0.81 eV higher.", "Counting from the valence-band top, the study from r²SCAN's energies, in the same gap, has (+1/−1) at 4.47 eV.", "At a charge of +1, it has 1 P at 1.60 Å, where O had 1 P at 1.52 Å. At a charge of −1, it has 3 Sr at 2.42 to 2.67 Å and 3 O at 2.69 to 2.86 Å, where O had 1 P at 1.52 Å and 2 O at 2.49 to 2.92 Å (of which 1 P is now 3.08 Å away), and lies 0.7 Å off the site, and one P atom has moved 1.0 Å away from the defect's site.", "HSE06 often makes so wide a gap too narrow, by a few tenths of an eV or, in the widest, by over 2 eV, so levels may lie further from one edge or both than is given, and one just inside the true gap may be missed."], "on_the_method": {"known_error": "Twenty donors' levels were 0.13 eV from measured ones on average, but the eight deeper than 0.1 eV were 0.3 off and the worst 1.2."}}, "run_times": {"this_property": ["Our DFT code, r²SCAN single point (24 atoms, 36 k-points): 18 s on 4 vCPUs (Intel Xeon).", "Our DFT code, HSE06 single point with band energies (24 atoms, 16 k-points, bands at 2 k-points): 95 s on 16 vCPUs (AMD EPYC).", "Our DFT code, r²SCAN single point with band energies (24 atoms, 64 k-points, bands at 4 k-points): 11 s on 16 vCPUs (AMD EPYC).", "Our DFT code, r²SCAN DFPT Γ-point phonons, permittivity and Born charges with their ground state (24 atoms, 36 k-points, further k-points of its own for the field's response): 63 s on 16 vCPUs (AMD EPYC).", "pydefect, finite-size charge corrections, 20 runs: 2 to 4 s each on 4 vCPUs (AMD EPYC), summing to 48 s.", "Its runs, timed or not, include those on the perfect crystal, and the semilocal search for the defect's structures."]}}